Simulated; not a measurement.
{"formula": "Tl3TaS4", "space_group": "I-43m", "property": "Seebeck coefficient against doping and temperature", "of": {"carriers": "electrons"}, "method": {"name": "Boltzmann equation at a constant relaxation time, on r²SCAN's bands with spin–orbit coupling and without rVV10", "program": "The DFT code and BoltzTraP2 26.3.1", "known_error": "In our only tests with gaps over 1 eV in r²SCAN, on three oxides and TiCoSb, whose gaps reach 2.2 eV, it fell short of all 14 measured coefficients, typically by a third."}, "notes": ["BoltzTraP2 interpolated the bands from 96 k-points that symmetry leaves distinct, and misses further points near the edges by about 3 meV.", "Each mass is that of one parabolic band with as many electrons and the same conductivity or Seebeck coefficient.", "While one sign of carrier conducts, the coefficient depends on how the relaxation time changes with energy, and not on its length. The second set of values has scattering in proportion to the density of states, which in doped crystals missed measurements by more, nearly always falling short, and sometimes had the wrong sign.", "Doping only moves the Fermi level in the static crystal's bands, which is crude at 10²¹ per cm³. Phonon drag and polarons are left out, and whether the crystal can be so doped or so heated isn't calculated.", "The remaining notes are on the crystal's structure and ground state.", "The gap in r²SCAN+rVV10 is typically 20 to 30% too narrow, by our tests.", "With spin–orbit coupling a gap in r²SCAN+rVV10 is usually too narrow, so it needn't be nearer the real one than the gap without."], "values": {"net_doping_per_cm3": [1e+18, 1e+19, 1e+20, 1e+21], "seebeck_coefficient_microvolt_per_K": {"300 K": [-497, -301, -128, -51], "600 K": [-598, -401, -214, -98], "900 K": [-669, -472, -281, -132]}, "seebeck_coefficient_with_scattering_by_density_of_states_microvolt_per_K": {"300 K": [-440, -247, -85, -3], "600 K": [-531, -334, -149, -29], "900 K": [-588, -390, -199, -59]}, "conductivity_over_relaxation_time_1e18_per_ohm_m_s": {"300 K": [0.026, 0.26, 2.5, 19], "600 K": [0.024, 0.24, 2.3, 19], "900 K": [0.022, 0.22, 2.1, 19]}, "fermi_level_above_the_conduction_band_bottom_eV": {"300 K": [-0.08, -0.02, 0.06, 0.28], "600 K": [-0.23, -0.11, 0.03, 0.26], "900 K": [-0.4, -0.22, -0.03, 0.23]}, "conductivity_mass_in_electron_masses": {"300 K": [1.1, 1.1, 1.1, 1.5], "600 K": [1.2, 1.2, 1.2, 1.5], "900 K": [1.3, 1.3, 1.3, 1.5]}, "seebeck_mass_in_electron_masses": {"300 K": [1.0, 1.0, 1.1, 1.7], "600 K": [1.1, 1.1, 1.2, 1.8], "900 K": [1.3, 1.3, 1.4, 1.7]}, "highest_power_factor_over_relaxation_time_1e10_W_per_m_K2_s": {"300 K": 5.0, "600 K": 19, "900 K": 33}, "doping_at_that_power_factor_per_cm3": {"300 K": 1e+21, "600 K": 1e+21, "900 K": 1e+21}, "seebeck_coefficient_at_that_power_factor_microvolt_per_K": {"300 K": -51, "600 K": -98, "900 K": -132}, "with_a_coefficient_of_at_least_100_microvolt_per_K": {"highest_power_factor_over_relaxation_time_1e10_W_per_m_K2_s": {"300 K": 4.1, "600 K": 18}, "doping_at_that_power_factor_per_cm3": {"300 K": 9e+19, "600 K": 9e+20}, "seebeck_coefficient_at_that_power_factor_microvolt_per_K": {"300 K": -135, "600 K": -100}}, "gap_of_these_bands_eV": 2.28}, "structure": {"cell": {"a": 7.652}, "sites": [["Tl", "6b", 0, 0.5, 0.5], ["Ta", "2a", 0, 0, 0], ["S", "8c", 0.1718, 0.1718, 0.1718]], "relaxed_in": "r²SCAN+rVV10", "starting_structure": "a measured one from the Crystallography Open Database"}, "ground_state": {"method": "r²SCAN+rVV10", "program": "dft", "energy_above_hull_meV_per_atom": 0, "magnetic_order": "none"}, "notes_on_the_results": {"notes": ["The bands have a gap of 2.28 eV, against a gap of 2.85 eV without spin–orbit coupling.", "Within 0.3 eV of their bottom, the conduction bands have minima at H (one valley). Valleys with a barrier of under 15 meV between them count as one.", "The highest power factor is sought among the dopings of 10¹⁷ to 10²¹ per cm³ that give the coefficient the carriers' own sign, and leave the Fermi level within 0.5 eV of the gap. At 300, 600 and 900 K it is still rising at one of those limits. At 300 and 600 K its coefficient is under 100 μV/K in size, so the carriers' own conduction of heat would leave a poor thermoelectric."]}, "run_times": {"this_property": ["r²SCAN single point, 2 runs (8 atoms): 9 s (6×6×6 k-mesh) and 11 s (4×4×4 k-mesh) on 4 vCPUs.", "r²SCAN single point with band energies, 3 runs (8 atoms, 4×4×4 k-mesh): from 6 s (bands at 32 k-points) to 16 s (bands at 25 k-points) on 4 vCPUs, summing to 32 s.", "r²SCAN+SOC single point with band energies, 3 runs (8 atoms, 4×4×4 k-mesh): from 9 s (bands at 16 k-points) to 16 s (bands at 41 k-points) on 16 vCPUs (AMD EPYC), summing to 40 s.", "BoltzTraP2, band interpolation and Boltzmann transport (8 atoms, 18 bands, 96 irreducible k-points): 8 s on 4 vCPUs (AMD EPYC).", "BoltzTraP2, band interpolation and search for valleys (8 atoms, 18 bands, 96 irreducible k-points): 3 s on 4 vCPUs (AMD EPYC).", "Together these used 15 vCPU-minutes."]}}